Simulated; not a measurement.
{"material": "amorphous SiO₂/largely crystalline HfO₂ with an oxide layer of 75% Ta and 25% Mo", "family": "dipole layers between amorphous silica and largely crystalline hafnia", "design": {"dopant": "Mo", "codopant": "Ta", "share": 75}, "added_cations_1e14_per_cm2": {"Mo": 1.81, "Ta": 5.44}, "method": "Learned potentials made this structure. NEP89 quenched the two films, and PET-MAD relaxed them, and then, with every mass set to 25 u, melted the middle of the stack at 5000 K, held it at 3200 K for 4.5 ps, cooled it to 1400 K in 9 ps and then to 100 K, and relaxed it. r²SCAN at 500 eV (PAW, Γ point, dipole correction) then relaxed it for up to 12 steps, towards 0.12 eV/Å. Atoms tagged 0 stayed where the potentials put them, and those tagged 2 moved as one body. The undoped stacks' and crystalline oxides' values were calculated beforehand in the DFT code, with the same PAW files. A threshold shift is the vacuum step of a blank, which is the same stack with a layer of HfO₂, less this stack's.", "check_against_measurements": "This method missed its check: for six elements, differences between mean shifts were 0.32 V off, where 0.25 was allowed and predicting no change gives 0.44. That supports a large change's direction, and not its size. The other quantities are unchecked. No measured shift was compared for Mo.", "limits": "There is no silicon channel, gate metal or fixed charge, and the layer was put at the interface by hand. The potentials have no explicit long-range electrostatics. PET-MAD's energies favour large dipoles more than r²SCAN's do, so it probably exaggerates differences between layers. The slab's free faces can set its gap. The melt's height is fixed by an assumed volume for each oxide, which the added thickness mostly repeats.", "note": "This is one small glass. Its step scatters from glass to glass by 0.6 to 1.2 V, depending on the layer, so only the mean of many is a prediction. A state's shares are as the DFT code divides it among the atoms, and another division would give other shares.", "zero_of_the_shifts": "The blank only adds HfO₂ to HfO₂, which should shift nothing, yet its vacuum step lies 0.26 ± 0.05 V from that of the stack with no layer, for an unknown cause. So the zero of these shifts is unsure by about that much, and those from the blank were mostly more negative than the measured ones.", "threshold_shift_of_all_cells_V": {"mean": -0.332, "standard_error": 0.071, "cells": 123, "mean_from_the_stack_with_no_layer": -0.061}, "r2SCAN": {"vacuum_step_hafnia_less_silica_eV": -2.061, "slab_gap_eV": 2.859, "highest_filled_state_shares": {"O": 0.96, "Si": 0.03, "Hf": 0.0, "Ta": 0.0, "Mo": 0.0}, "lowest_empty_state_shares": {"O": 0.38, "Si": 0.02, "Hf": 0.03, "Ta": 0.0, "Mo": 0.57}, "threshold_shift_V": 1.145, "largest_force_left_eV_per_angstrom": 0.101, "dopants": {"Mo": {"effective_coordination_number": 4.05, "oxygen_bond_angstrom": 1.785, "share_of_its_oxygens_on_Si": 0.25, "share_of_its_oxygens_on_Hf": 0.38}, "Ta": {"effective_coordination_number": 5.6, "oxygen_bond_angstrom": 1.966, "share_of_its_oxygens_on_Si": 0.19, "share_of_its_oxygens_on_Hf": 0.74}}, "Si_O_Si_bridges": 43, "oxygens_on_one_Si": 10, "O_O_bonds": 0}, "structure_from_the_learned_potentials": {"cell_angstrom": [10.5, 10.5, 31.0], "elements": "O O O O O O O O O O Si O O Si O Si O Si Si Si O O Si O Si Si O O O O O O O O O Si Si Si Si O O O O Si Si Si Si O O O O O O Si O Si Si Si O Si Si O O O Si O O O O O O O O O Hf O O Hf O O O O Hf Hf O Hf Hf O O O O O O O Hf Hf Hf O O O Hf O O O O Hf O O O O O Hf Hf O O O O Hf O O O Hf Hf O O Hf Hf O O O Hf O Hf O O Hf Hf O Hf O Hf O O O O Ta O Ta O O O O O O Mo Ta Ta O O O O O Ta O Ta O Mo O O O O O O", "tags": "11111101011001100110110011000111111010000000110010101101010001010100000021221212222211112112111112211221111222121222221121212211222221111121221111111111111111111111111111111", "positions_angstrom": [[1.536, 4.802, 11.061], [3.631, 8.905, 11.822], [9.434, 10.192, 11.297], [1.377, 0.176, 10.536], [9.457, 6.201, 11.568], [1.314, 8.435, 17.408], [4.453, 9.65, 7.206], [8.794, 0.099, 13.927], [8.537, 1.467, 6.758], [5.723, 7.557, 11.256], [2.5, 5.701, 11.948], [7.376, 3.233, 5.445], [0.946, 4.693, 7.447], [1.713, 0.851, 11.986], [5.59, 0.193, 11.018], [6.876, 3.673, 9.368], [5.668, 2.308, 6.97], [4.455, 10.308, 12.096], [0.854, 3.408, 10.747], [7.638, 4.477, 6.486], [7.485, 4.749, 10.409], [6.976, 2.114, 9.851], [7.037, 1.801, 6.23], [3.736, 7.984, 9.265], [8.915, 6.293, 15.49], [10.39, 10.275, 9.984], [4.227, 7.091, 6.859], [0.634, 2.072, 7.038], [2.06, 8.692, 7.34], [9.717, 2.1, 15.231], [3.307, 0.918, 12.327], [3.708, 6.074, 10.918], [7.479, 2.567, 16.416], [9.777, 3.707, 10.621], [1.414, 6.81, 12.536], [10.15, 5.696, 7.47], [4.888, 8.104, 12.566], [1.544, 3.213, 7.776], [5.978, 0.838, 9.617], [6.539, 0.26, 5.853], [0.088, 8.867, 9.172], [5.784, 6.479, 8.835], [7.687, 3.846, 7.984], [4.573, 2.698, 8.096], [5.973, 9.949, 17.122], [4.76, 6.985, 10.051], [0.469, 8.68, 7.59], [9.09, 5.178, 6.345], [5.419, 9.54, 13.228], [5.279, 3.87, 9.01], [9.857, 8.351, 13.081], [10.352, 9.984, 6.814], [1.137, 2.353, 11.908], [9.829, 9.938, 12.869], [9.738, 0.863, 8.945], [10.299, 6.831, 12.81], [5.798, 6.813, 7.228], [9.07, 5.154, 10.406], [4.536, 1.378, 9.052], [9.944, 0.983, 7.344], [3.575, 8.362, 7.676], [4.509, 7.021, 13.64], [6.461, 5.6, 6.399], [3.075, 4.957, 13.263], [6.073, 9.755, 7.069], [9.068, 5.044, 16.519], [9.519, 5.755, 8.964], [6.605, 8.215, 6.917], [3.15, 3.108, 7.435], [6.627, 10.364, 8.485], [1.504, 2.949, 9.364], [10.481, 7.232, 7.073], [4.699, 1.314, 23.738], [9.943, 7.817, 21.814], [1.197, 8.035, 25.128], [1.194, 9.289, 23.544], [3.142, 7.884, 21.754], [6.446, 5.45, 24.027], [2.908, 2.652, 21.659], [1.199, 6.563, 23.74], [6.445, 4.075, 25.498], [8.193, 9.291, 23.545], [9.946, 5.452, 24.027], [4.698, 2.783, 25.129], [6.438, 10.374, 21.86], [0.996, 3.554, 21.438], [9.89, 1.215, 19.594], [6.433, 5.166, 21.851], [8.196, 6.566, 23.737], [6.488, 8.386, 17.245], [9.642, 2.586, 21.287], [1.2, 4.037, 23.548], [6.737, 7.878, 21.205], [2.862, 10.468, 21.938], [4.891, 8.915, 21.448], [1.316, 8.995, 21.46], [8.057, 3.812, 17.845], [2.948, 1.636, 25.555], [2.946, 4.076, 25.506], [2.863, 5.988, 18.481], [8.043, 3.75, 21.405], [9.942, 1.637, 25.555], [2.948, 6.887, 25.555], [4.674, 5.039, 20.056], [5.049, 4.966, 15.684], [6.334, 6.204, 20.052], [10.175, 10.345, 21.651], [6.446, 9.327, 25.503], [8.197, 1.318, 23.729], [4.697, 6.565, 23.736], [4.677, 10.349, 20.097], [9.944, 0.201, 24.028], [4.685, 3.666, 21.51], [6.445, 6.884, 25.554], [9.946, 6.886, 25.553], [4.702, 9.29, 23.542], [4.694, 4.038, 23.546], [2.946, 0.201, 24.027], [9.566, 2.728, 18.386], [8.994, 8.14, 19.52], [1.196, 1.313, 23.744], [1.29, 5.223, 17.663], [4.698, 8.035, 25.127], [7.215, 2.856, 19.533], [2.947, 9.328, 25.496], [8.196, 2.785, 25.124], [2.564, 10.045, 17.617], [4.674, 2.255, 20.014], [8.196, 4.043, 23.542], [6.451, 1.634, 25.552], [8.196, 8.035, 25.128], [9.945, 4.078, 25.499], [6.449, 0.198, 24.027], [2.903, 5.19, 21.844], [9.92, 5.05, 21.934], [10.024, 6.373, 20.346], [8.427, 9.152, 21.369], [6.427, 2.511, 21.803], [1.196, 2.786, 25.132], [1.996, 5.684, 15.853], [2.947, 5.448, 24.032], [9.941, 9.328, 25.5], [2.943, 1.319, 18.387], [6.525, 5.637, 18.016], [6.759, 0.063, 15.796], [10.014, 8.396, 17.791], [9.951, 10.274, 18.136], [3.098, 6.409, 20.32], [1.285, 3.276, 17.067], [0.825, 0.07, 13.108], [1.553, 0.481, 16.135], [9.821, 6.049, 14.169], [4.248, 7.283, 16.137], [0.964, 4.745, 19.85], [0.958, 2.127, 15.728], [6.313, 1.124, 20.158], [5.959, 6.657, 16.504], [1.192, 1.881, 20.19], [1.975, 9.896, 19.681], [7.31, 6.498, 15.183], [8.15, 0.359, 20.205], [9.282, 7.764, 16.176], [3.616, 5.819, 14.904], [8.246, 5.242, 19.902], [3.007, 1.142, 20.262], [1.356, 7.314, 20.241], [7.842, 1.356, 15.037], [4.382, 9.882, 16.952], [1.903, 2.683, 14.463], [4.674, 7.501, 19.864], [10.331, 6.457, 18.267], [6.404, 0.433, 18.335], [6.993, 2.111, 13.825]]}, "structure_after_r2SCAN": {"cell_angstrom": [10.5, 10.5, 31.0], "elements": "O O O O O O O O O O Si O O Si O Si O Si Si Si O O Si O Si Si O O O O O O O O O Si Si Si Si O O O O Si Si Si Si O O O O O O Si O Si Si Si O Si Si O O O Si O O O O O O O O O Hf O O Hf O O O O Hf Hf O Hf Hf O O O O O O O Hf Hf Hf O O O Hf O O O O Hf O O O O O Hf Hf O O O O Hf O O O Hf Hf O O Hf Hf O O O Hf O Hf O O Hf Hf O Hf O Hf O O O O Ta O Ta O O O O O O Mo Ta Ta O O O O O Ta O Ta O Mo O O O O O O", "tags": "11111101011001100110110011000111111010000000110010101101010001010100000021221212222211112112111112211221111222121222221121212211222221111121221111111111111111111111111111111", "positions_angstrom": [[1.673, 4.626, 11.226], [3.678, 8.891, 11.873], [9.55, 10.114, 11.31], [1.451, 0.155, 10.445], [9.566, 6.134, 11.579], [2.022, 7.948, 17.406], [4.453, 9.65, 7.206], [9.048, -0.034, 13.916], [8.537, 1.467, 6.758], [5.757, 7.584, 11.236], [2.665, 5.611, 11.969], [7.376, 3.233, 5.445], [0.946, 4.693, 7.447], [1.785, 0.786, 11.911], [5.639, 0.146, 10.998], [6.876, 3.673, 9.368], [5.668, 2.308, 6.97], [4.506, 10.304, 12.082], [0.874, 3.344, 10.773], [7.638, 4.477, 6.486], [7.512, 4.737, 10.415], [6.972, 2.116, 9.856], [7.037, 1.801, 6.23], [3.736, 7.984, 9.265], [9.415, 5.996, 15.522], [10.435, 10.276, 9.957], [4.227, 7.091, 6.859], [0.634, 2.072, 7.038], [2.06, 8.692, 7.34], [10.174, 1.69, 15.434], [3.377, 0.943, 12.216], [3.795, 6.011, 10.88], [7.996, 2.221, 16.651], [9.818, 3.698, 10.616], [1.598, 6.761, 12.473], [10.15, 5.696, 7.47], [4.982, 8.13, 12.58], [1.544, 3.213, 7.776], [5.978, 0.838, 9.617], [6.539, 0.26, 5.853], [0.088, 8.867, 9.172], [5.784, 6.479, 8.835], [7.687, 3.846, 7.984], [4.573, 2.698, 8.096], [6.565, 9.535, 17.216], [4.787, 7.0, 10.042], [0.469, 8.68, 7.59], [9.09, 5.178, 6.345], [5.476, 9.583, 13.229], [5.279, 3.87, 9.01], [10.006, 8.209, 13.1], [10.352, 9.984, 6.814], [1.05, 2.216, 11.892], [10.028, 9.785, 12.834], [9.738, 0.863, 8.945], [10.497, 6.712, 12.776], [5.798, 6.813, 7.228], [9.099, 5.132, 10.401], [4.536, 1.378, 9.052], [9.944, 0.983, 7.344], [3.575, 8.362, 7.676], [4.726, 7.036, 13.678], [6.461, 5.6, 6.399], [3.346, 4.924, 13.269], [6.073, 9.755, 7.069], [9.568, 4.704, 16.489], [9.519, 5.755, 8.964], [6.605, 8.215, 6.917], [3.15, 3.108, 7.435], [6.627, 10.364, 8.485], [1.504, 2.949, 9.364], [10.481, 7.232, 7.073], [5.476, 0.766, 23.792], [10.698, 7.303, 21.855], [1.974, 7.487, 25.182], [1.972, 8.741, 23.599], [3.87, 7.356, 21.813], [7.223, 4.903, 24.081], [3.679, 2.137, 21.697], [1.976, 6.016, 23.794], [7.222, 3.528, 25.552], [8.97, 8.743, 23.599], [10.724, 4.904, 24.082], [5.476, 2.236, 25.183], [7.204, 9.867, 21.909], [1.776, 3.056, 21.494], [10.58, 0.881, 19.597], [7.202, 4.662, 21.903], [8.974, 6.018, 23.792], [7.06, 7.974, 17.328], [10.393, 2.113, 21.345], [1.977, 3.49, 23.602], [7.481, 7.402, 21.257], [3.654, 9.932, 21.988], [5.604, 8.432, 21.498], [2.069, 8.511, 21.501], [8.765, 3.488, 17.939], [3.726, 1.088, 25.609], [3.724, 3.529, 25.56], [3.651, 5.505, 18.511], [8.794, 3.265, 21.457], [10.719, 1.089, 25.609], [3.726, 6.339, 25.61], [5.426, 4.556, 20.135], [5.555, 4.723, 15.542], [7.069, 5.746, 20.115], [10.92, 9.828, 21.792], [7.223, 8.779, 25.557], [8.974, 0.771, 23.783], [5.474, 6.018, 23.79], [5.439, 9.88, 20.161], [10.722, -0.347, 24.082], [5.452, 3.156, 21.556], [7.223, 6.337, 25.608], [10.724, 6.339, 25.608], [5.48, 8.742, 23.597], [5.471, 3.491, 23.601], [3.724, -0.347, 24.082], [10.34, 2.413, 18.389], [9.748, 7.678, 19.58], [1.973, 0.766, 23.799], [2.044, 4.772, 17.731], [5.476, 7.487, 25.181], [8.033, 2.364, 19.626], [3.724, 8.78, 25.55], [8.974, 2.237, 25.178], [3.113, 9.666, 17.626], [5.451, 1.772, 20.047], [8.974, 3.495, 23.596], [7.228, 1.086, 25.606], [8.973, 7.488, 25.183], [10.722, 3.531, 25.553], [7.226, -0.349, 24.081], [3.641, 4.664, 21.897], [10.691, 4.551, 21.974], [10.784, 5.883, 20.393], [9.192, 8.669, 21.423], [7.192, 2.003, 21.872], [1.974, 2.239, 25.186], [2.541, 5.404, 15.922], [3.725, 4.901, 24.086], [10.719, 8.78, 25.554], [3.575, 0.926, 18.446], [7.143, 5.22, 18.071], [7.213, -0.269, 15.866], [10.74, 7.939, 17.859], [10.838, 9.838, 18.255], [3.834, 5.901, 20.372], [1.996, 2.883, 16.982], [1.033, -0.114, 13.043], [2.184, 0.134, 16.089], [10.212, 5.837, 14.13], [4.803, 6.984, 16.228], [1.76, 4.274, 19.91], [1.464, 1.742, 15.698], [7.084, 0.62, 20.237], [6.481, 6.252, 16.577], [1.904, 1.35, 20.302], [2.79, 9.392, 19.722], [7.816, 6.251, 15.25], [8.934, -0.125, 20.251], [9.886, 7.399, 16.28], [4.089, 5.66, 14.894], [8.982, 4.777, 19.922], [3.767, 0.657, 20.281], [2.099, 6.844, 20.256], [8.22, 1.115, 15.166], [4.968, 9.508, 17.112], [2.213, 2.327, 14.322], [5.401, 7.014, 19.934], [11.038, 5.97, 18.293], [7.138, -0.034, 18.414], [7.307, 1.997, 14.092]]}, "run_times": ["melt and quench of 2 cells with the learned potential PET-MAD, 64 runs (173 atoms): 2,261 to 5,002 s each on 4 vCPUs (AMD EPYC, Intel Xeon).", "r²SCAN relaxation, 128 runs (173 atoms): 143 to 1,154 s each on 16 vCPUs (AMD EPYC, Intel Xeon).", "HSE06 single point, 4 runs (173 atoms): 465 to 1,065 s each on 16 vCPUs (AMD EPYC, Intel Xeon)."]}